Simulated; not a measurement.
{"material": "amorphous SiO₂/largely crystalline HfO₂ with an oxide layer of 50% Nd and 50% W", "family": "dipole layers between amorphous silica and largely crystalline hafnia", "design": {"dopant": "W", "codopant": "Nd", "share": 50}, "added_cations_1e14_per_cm2": {"Nd": 3.63, "W": 3.63}, "method": "Learned potentials made this structure. NEP89 quenched the two films, and PET-MAD relaxed them, and then, with every mass set to 25 u, melted the middle of the stack at 5000 K, held it at 3200 K for 4.5 ps, cooled it to 1400 K in 9 ps and then to 100 K, and relaxed it. r²SCAN in our DFT code at 500 eV (PAW, Γ point, dipole correction) then relaxed it for up to 12 steps, towards 0.12 eV/Å. Atoms tagged 0 stayed where the potentials put them, and those tagged 2 moved as one body. The undoped stacks' and crystalline oxides' values were calculated beforehand in our DFT code, with the same PAW files. A threshold shift is the vacuum step of a blank, which is the same stack with a layer of HfO₂, less this stack's. The learned potential is poor for open 4f shells, so it melted La in place of Nd, and only the DFT relaxation tells the two apart. There Nd is trivalent, with its 4f electrons held in the core, so their levels are left out of the gap.", "check_against_measurements": "This method missed its check: for six elements, differences between mean shifts were 0.32 V off, where 0.25 was allowed and predicting no change gives 0.44. That supports a large change's direction, and not its size. The other quantities are unchecked. No measured shift was compared for Nd. No measured shift was compared for W.", "limits": "There is no silicon channel, gate metal or fixed charge, and the layer was put at the interface by hand. The potentials have no explicit long-range electrostatics. PET-MAD's energies favour large dipoles more than r²SCAN's do, so it probably exaggerates differences between layers. The slab's free faces can set its gap. The melt's height is fixed by an assumed volume for each oxide, which the added thickness mostly repeats.", "note": "This is one small glass. Its step scatters from glass to glass by 0.6 to 1.2 V, depending on the layer, so only the mean of many is a prediction. A state's shares are as our DFT code divides it among the atoms, and another division would give other shares.", "caution": "Some of these results are doubtful; see the notes after them.", "zero_of_the_shifts": "The blank only adds HfO₂ to HfO₂, which should shift nothing, yet its vacuum step lies 0.26 ± 0.05 V from that of the stack with no layer, for an unknown cause. So the zero of these shifts is unsure by about that much, and those from the blank were mostly more negative than the measured ones.", "threshold_shift_of_all_cells_V": {"mean": -0.322, "standard_error": 0.081, "cells": 128, "mean_from_the_stack_with_no_layer": -0.058}, "r2SCAN": {"vacuum_step_hafnia_less_silica_eV": -2.542, "slab_gap_eV": 3.614, "highest_filled_state_shares": {"O": 0.95, "Si": 0.04, "Hf": 0.0, "W": 0.0, "Nd": 0.01}, "lowest_empty_state_shares": {"O": 0.41, "Si": 0.01, "Hf": 0.1, "W": 0.46, "Nd": 0.03}, "threshold_shift_V": 1.177, "largest_force_left_eV_per_angstrom": 0.082, "dopants": {"Nd": {"effective_coordination_number": 5.76, "oxygen_bond_angstrom": 2.415, "share_of_its_oxygens_on_Si": 0.26, "share_of_its_oxygens_on_Hf": 0.32}, "W": {"effective_coordination_number": 4.29, "oxygen_bond_angstrom": 1.819, "share_of_its_oxygens_on_Si": 0.22, "share_of_its_oxygens_on_Hf": 0.28}}, "Si_O_Si_bridges": 44, "oxygens_on_one_Si": 9, "O_O_bonds": 0}, "structure_from_the_learned_potentials": {"cell_angstrom": [10.5, 10.5, 30.0], "elements": "O O O O O Si Si O Si Si Si Si O O O O O O Si O O O Si O Si Si O Si Si O O O O O O Si O O O O Si O O O O Si Si Si O O O Si Si Si O O O O O O O Si O O O Si O O Si Si O O Hf O O O Hf Hf O O O O Hf O O Hf O O Hf O Hf O O O Hf O O O O O Hf Hf O O O O O O O Hf O O O O O O O Hf Hf Hf Hf O O O O O Hf O O Hf Hf O O Hf Hf O O Hf Hf O Hf Hf O O O O O W O O O O O O Nd Nd W W O O Nd O O O O Nd O O O W", "tags": "00011101110100101100001110110011101000110001010010101100001001111000111112211211212111211122221112222112222221121112112221112222221211211211122111111111111111111111111111", "positions_angstrom": [[0.65, 7.372, 8.573], [7.923, 1.244, 8.802], [8.606, 9.774, 5.789], [5.1, 0.493, 12.454], [3.28, 10.318, 10.586], [7.822, 6.927, 9.938], [7.054, 9.508, 6.231], [6.681, 7.514, 10.858], [8.049, 2.844, 9.176], [3.976, 6.047, 11.968], [3.577, 5.791, 7.164], [5.018, 1.955, 13.472], [9.646, 9.429, 8.096], [1.666, 3.479, 5.237], [9.076, 7.952, 10.11], [0.365, 2.667, 7.335], [10.044, 4.682, 12.244], [0.516, 5.159, 9.841], [6.63, 6.561, 6.967], [2.725, 1.775, 6.858], [2.504, 6.864, 6.564], [7.392, 6.573, 8.411], [2.104, 2.573, 12.065], [1.365, 1.32, 11.327], [5.483, 3.484, 11.037], [6.426, 0.661, 8.539], [5.755, 0.21, 9.929], [9.725, 4.633, 10.658], [10.016, 9.482, 6.528], [9.395, 3.806, 5.464], [9.341, 3.146, 10.105], [8.411, 5.517, 10.468], [1.472, 10.143, 15.554], [0.58, 0.2, 6.345], [4.444, 2.306, 10.515], [1.262, 1.297, 7.348], [8.175, 3.65, 7.777], [7.003, 2.709, 5.538], [6.718, 3.325, 10.0], [2.674, 6.305, 11.029], [0.353, 3.848, 6.188], [1.536, 0.612, 8.776], [5.041, 6.431, 7.255], [3.401, 2.166, 12.92], [3.737, 4.37, 6.418], [5.178, 2.995, 16.432], [5.783, 1.675, 5.847], [3.136, 2.977, 5.853], [5.79, 3.111, 12.58], [4.432, 2.27, 5.12], [2.37, 4.611, 15.997], [7.929, 3.869, 6.19], [2.125, 5.143, 10.037], [1.713, 0.138, 10.294], [6.676, 9.743, 7.804], [6.801, 7.912, 6.062], [5.627, 1.62, 7.481], [6.175, 0.134, 5.405], [6.544, 1.439, 14.192], [0.434, 5.36, 6.805], [0.163, 8.031, 6.112], [10.305, 8.554, 9.302], [0.743, 9.348, 10.371], [4.901, 4.998, 11.089], [3.943, 3.054, 17.489], [0.928, 6.899, 7.018], [2.892, 5.455, 8.595], [7.207, 5.324, 6.08], [4.579, 0.724, 10.903], [10.082, 3.61, 13.439], [2.283, 3.754, 10.944], [8.902, 2.535, 13.236], [10.136, 2.358, 19.213], [1.519, 0.111, 22.867], [10.263, 8.216, 24.878], [5.09, 8.874, 19.22], [6.718, 7.658, 19.447], [3.266, 1.527, 23.351], [4.553, 2.374, 15.048], [10.144, 1.26, 21.164], [6.768, 0.157, 24.822], [1.43, 6.537, 19.155], [10.264, 6.776, 23.354], [5.423, 3.494, 19.939], [1.558, 1.773, 19.6], [8.708, 5.16, 20.687], [5.015, 7.89, 23.064], [3.257, 9.245, 20.936], [1.518, 0.084, 20.799], [5.06, 1.008, 19.22], [5.016, 9.364, 24.452], [8.526, 5.362, 22.868], [3.265, 0.158, 24.824], [8.512, 7.888, 23.066], [3.498, 2.318, 19.286], [3.372, 1.25, 21.226], [8.236, 3.547, 19.6], [6.762, 8.216, 24.88], [5.015, 2.642, 23.06], [6.767, 5.406, 24.823], [5.016, 4.113, 24.451], [1.501, 5.308, 20.751], [8.463, 1.018, 19.027], [10.268, 5.407, 24.828], [3.266, 5.408, 24.825], [3.266, 8.218, 24.878], [8.526, 0.11, 22.868], [1.518, 5.36, 22.868], [10.268, 0.156, 24.825], [10.262, 7.908, 19.463], [8.171, 5.536, 16.387], [8.516, 2.639, 23.065], [3.224, 6.539, 21.21], [10.233, 9.258, 20.98], [1.621, 6.942, 15.024], [1.515, 7.889, 23.067], [10.492, 4.028, 20.5], [3.303, 7.881, 19.39], [3.264, 6.778, 23.353], [6.763, 6.777, 23.354], [1.516, 9.363, 24.453], [6.781, 6.169, 21.034], [2.871, 8.332, 17.418], [8.299, 10.475, 12.386], [5.02, 0.114, 22.867], [10.267, 2.966, 24.875], [8.516, 9.362, 24.453], [6.764, 2.968, 24.877], [1.518, 2.639, 23.064], [1.518, 4.112, 24.452], [8.473, 10.316, 20.773], [3.268, 2.967, 24.877], [6.789, 9.064, 21.043], [4.819, 5.183, 20.726], [6.765, 1.529, 23.352], [10.272, 6.534, 21.227], [2.793, 0.589, 17.709], [8.519, 4.112, 24.452], [5.048, 10.257, 20.792], [6.825, 1.202, 21.16], [6.756, 2.202, 19.182], [10.267, 1.526, 23.351], [5.017, 5.363, 22.866], [3.027, 4.091, 20.3], [8.408, 8.922, 19.145], [4.889, 6.412, 19.201], [10.221, 4.166, 14.937], [3.03, 5.911, 14.996], [0.202, 0.593, 17.716], [3.395, 5.214, 13.326], [0.182, 3.462, 17.644], [8.72, 6.422, 19.163], [5.689, 4.531, 16.063], [1.057, 2.878, 13.299], [0.026, 5.643, 16.665], [6.429, 8.646, 12.713], [1.704, 9.746, 17.256], [8.22, 0.843, 13.909], [1.49, 9.195, 19.285], [6.665, 7.507, 17.328], [8.769, 9.978, 16.924], [4.562, 7.371, 12.6], [4.436, 6.716, 15.731], [9.532, 1.091, 15.264], [7.802, 9.737, 14.824], [1.148, 2.16, 15.887], [6.451, 2.296, 17.185], [6.848, 6.906, 14.482], [10.479, 8.339, 17.397], [6.568, 6.201, 16.052]]}, "structure_after_r2SCAN": {"cell_angstrom": [10.5, 10.5, 30.0], "elements": "O O O O O Si Si O Si Si Si Si O O O O O O Si O O O Si O Si Si O Si Si O O O O O O Si O O O O Si O O O O Si Si Si O O O Si Si Si O O O O O O O Si O O O Si O O Si Si O O Hf O O O Hf Hf O O O O Hf O O Hf O O Hf O Hf O O O Hf O O O O O Hf Hf O O O O O O O Hf O O O O O O O Hf Hf Hf Hf O O O O O Hf O O Hf Hf O O Hf Hf O O Hf Hf O Hf Hf O O O O O W O O O O O O Nd Nd W W O O Nd O O O O Nd O O O W", "tags": "00011101110100101100001110110011101000110001010010101100001001111000111112211211212111211122221112222112222221121112112221112222221211211211122111111111111111111111111111", "positions_angstrom": [[0.65, 7.372, 8.573], [7.923, 1.244, 8.802], [8.606, 9.774, 5.789], [5.091, 0.464, 12.398], [3.256, 10.306, 10.57], [7.798, 6.927, 9.94], [7.054, 9.508, 6.231], [6.656, 7.53, 10.847], [8.036, 2.841, 9.163], [3.925, 6.044, 11.885], [3.577, 5.791, 7.164], [5.011, 1.915, 13.363], [9.646, 9.429, 8.096], [1.666, 3.479, 5.237], [9.069, 7.923, 10.102], [0.365, 2.667, 7.335], [10.012, 4.649, 12.23], [0.466, 5.161, 9.815], [6.63, 6.561, 6.967], [2.725, 1.775, 6.858], [2.504, 6.864, 6.564], [7.392, 6.573, 8.411], [2.096, 2.551, 11.985], [1.319, 1.296, 11.304], [5.445, 3.496, 10.964], [6.426, 0.661, 8.539], [5.74, 0.195, 9.911], [9.682, 4.634, 10.636], [10.016, 9.482, 6.528], [9.395, 3.806, 5.464], [9.317, 3.142, 10.101], [8.363, 5.513, 10.491], [1.583, 10.051, 15.327], [0.58, 0.2, 6.345], [4.421, 2.298, 10.446], [1.262, 1.297, 7.348], [8.175, 3.65, 7.777], [7.003, 2.709, 5.538], [6.694, 3.331, 9.958], [2.595, 6.298, 10.996], [0.353, 3.848, 6.188], [1.536, 0.612, 8.776], [5.041, 6.431, 7.255], [3.392, 2.126, 12.816], [3.737, 4.37, 6.418], [5.242, 2.826, 16.271], [5.783, 1.675, 5.847], [3.136, 2.977, 5.853], [5.735, 3.132, 12.514], [4.432, 2.27, 5.12], [2.308, 4.32, 15.821], [7.929, 3.869, 6.19], [2.074, 5.137, 9.993], [1.686, 0.114, 10.28], [6.676, 9.743, 7.804], [6.801, 7.912, 6.062], [5.627, 1.62, 7.481], [6.175, 0.134, 5.405], [6.601, 1.477, 14.048], [0.434, 5.36, 6.805], [0.163, 8.031, 6.112], [10.287, 8.541, 9.297], [0.723, 9.328, 10.373], [4.858, 5.012, 10.998], [4.042, 2.929, 17.358], [0.928, 6.899, 7.018], [2.892, 5.455, 8.595], [7.207, 5.324, 6.08], [4.552, 0.719, 10.848], [10.059, 3.494, 13.336], [2.248, 3.73, 10.869], [8.967, 2.352, 13.032], [10.146, 2.1, 18.983], [1.527, -0.199, 22.605], [10.271, 7.906, 24.615], [5.087, 8.603, 18.972], [6.703, 7.399, 19.187], [3.274, 1.217, 23.088], [4.537, 2.195, 14.944], [10.128, 0.969, 20.917], [6.776, -0.153, 24.559], [1.421, 6.256, 18.843], [10.272, 6.466, 23.091], [5.459, 3.202, 19.787], [1.554, 1.55, 19.434], [8.736, 4.902, 20.406], [5.023, 7.58, 22.801], [3.259, 8.962, 20.678], [1.522, -0.188, 20.542], [5.088, 0.733, 18.972], [5.024, 9.054, 24.19], [8.535, 5.052, 22.605], [3.274, -0.152, 24.561], [8.52, 7.578, 22.803], [3.506, 2.037, 19.041], [3.397, 0.955, 20.972], [8.259, 3.266, 19.38], [6.77, 7.906, 24.618], [5.023, 2.332, 22.798], [6.775, 5.096, 24.56], [5.024, 3.803, 24.188], [1.513, 5.04, 20.47], [8.459, 0.727, 18.761], [10.276, 5.097, 24.565], [3.274, 5.098, 24.563], [3.274, 7.908, 24.615], [8.535, -0.2, 22.605], [1.526, 5.05, 22.606], [10.276, -0.154, 24.563], [10.276, 7.667, 19.184], [8.247, 5.536, 16.026], [8.524, 2.329, 22.803], [3.215, 6.27, 20.948], [10.235, 8.98, 20.723], [1.551, 6.713, 14.993], [1.523, 7.579, 22.804], [10.504, 3.761, 20.288], [3.3, 7.623, 19.116], [3.272, 6.468, 23.09], [6.771, 6.467, 23.091], [1.524, 9.053, 24.19], [6.809, 5.902, 20.754], [2.887, 8.18, 17.172], [8.165, 10.344, 12.244], [5.028, -0.196, 22.604], [10.276, 2.656, 24.612], [8.524, 9.052, 24.19], [6.772, 2.658, 24.614], [1.527, 2.329, 22.801], [1.526, 3.802, 24.19], [8.474, 10.028, 20.513], [3.276, 2.657, 24.614], [6.794, 8.776, 20.786], [4.821, 4.908, 20.46], [6.773, 1.219, 23.089], [10.292, 6.278, 20.962], [2.821, 0.42, 17.565], [8.527, 3.802, 24.189], [5.05, 9.979, 20.531], [6.84, 0.906, 20.917], [6.771, 1.938, 18.963], [10.275, 1.216, 23.088], [5.025, 5.053, 22.604], [3.042, 3.837, 20.028], [8.416, 8.635, 18.882], [4.887, 6.141, 18.94], [10.116, 3.917, 14.879], [2.971, 5.683, 14.897], [0.232, 0.4, 17.504], [3.363, 5.118, 13.203], [0.201, 3.259, 17.483], [8.82, 6.106, 18.838], [5.818, 4.321, 15.864], [1.081, 2.86, 13.246], [0.027, 5.422, 16.525], [6.31, 8.635, 12.672], [1.725, 9.6, 17.016], [8.198, 0.732, 13.752], [1.492, 8.943, 19.041], [6.637, 7.313, 17.097], [8.803, 9.779, 16.714], [4.456, 7.359, 12.568], [4.385, 6.42, 15.674], [9.551, 0.88, 15.098], [7.685, 9.651, 14.703], [1.053, 2.027, 15.668], [6.499, 2.078, 16.986], [6.705, 6.816, 14.236], [10.504, 8.19, 17.133], [6.575, 6.042, 15.792]]}, "notes_on_the_results": {"known_limit": "Where our DFT code holds a lanthanide's 4f shell in the core, it uses pslibrary's PAW files with an added f projector. That projector was set by agreement with VASP, so a repeat in VASP isn't wholly independent. "}, "run_times": ["melt and quench of 2 cells with the learned potential PET-MAD, 64 runs (170 atoms): 2,180 to 5,684 s each on 4 vCPUs (AMD EPYC, Intel Xeon).", "r²SCAN relaxation in our DFT code, 128 runs (170 atoms): 143 to 1,262 s each on 16 vCPUs (AMD EPYC, Intel Xeon).", "HSE06 single point in our DFT code, 4 runs (170 atoms): 430 to 771 s each on 16 vCPUs (AMD EPYC, Intel Xeon)."]}